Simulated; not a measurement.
{"formula": "NbMoFe4", "space_group": "F-43m", "property": "optical response and colour of a metal", "method": {"name": "r²SCAN", "program": "dft", "known_error": "In our tests on 21 metals, its reflectance near 633 nm missed the measured one by 4 percentage points in the median, but by 19 to 28 in copper, TiN and AuAl₂, and in an earlier test by 38 in VN."}, "notes": ["The spectrum is that of independent particles, without local fields or spin–orbit coupling. The free electrons' damping isn't calculated, but taken as 0.1 eV. The transitions between bands are smeared by 0.1 eV, and their lifetimes, which would smooth peaks and dips, are left out.", "A reflectance is a flat surface's at normal incidence, and the colour is that of its mirror reflection in daylight. They and ε are means over polarisations. The film is free-standing and has that mean ε, and the sunlight is AM1.5G. The sphere is far smaller than the wavelength, and a value for a range is a mean over photon energy.", "These are the figures of the magnetic order that is given, and can change much with that order. The plasma energy and colour can be far off if the moments are false.", "The lowest plasmon is taken as the first energy at which ε₁ rises through zero with an ε₂ under 2, or under 5 if that zero is sharp. The strongest peak of energy loss can lie far higher. Over 8 eV ε₁ often grazes zero, so the plasmon can be many eV wide, and another zero could have counted. Its energy hasn't been tested against measurement.", "The remaining notes are on the crystal's structure and ground state.", "r²SCAN puts the magnetic metals Cr, Fe and Co too low in energy beside many of their compounds, so one that has been made can seem unstable, most of all where that element is among its competing phases.", "r²SCAN can give a metal moments that are too large, or that the real one lacks, and can choose the wrong order."], "values": {"unscreened_plasma_energy_of_free_electrons_eV": 3.26, "lowest_plasmon_eV": 9.74, "interband_onset_eV": null, "reflectance_percent": {"450 nm": 61, "550 nm": 61, "633 nm": 60, "650 nm": 60}, "permittivity_at_633_nm": {"ε1": 3.9, "ε2": 33}, "interband_ε2": {"0.5 eV": 97, "0.75 eV": 72, "1 eV": 59, "1.25 eV": 40, "1.5 eV": 31, "2 eV": 33, "3 eV": 18, "5 eV": 10}, "colour_CIELAB": {"L*": 82, "a*": 0, "b*": 1, "C*": 1}, "sunlight_absorbed_by_an_opaque_piece_percent": 38, "daylight_through_a_10_nm_film_percent": 13, "absorption_of_a_small_sphere_in_water_um2_per_um3": {"400 to 700 nm": 10, "700 to 1350 nm": 3.7}, "mean_interband_ε2_from_800_to_2500_nm": 58}, "structure": {"cell": {"a": 6.839}, "sites": [["Nb", "4a", 0, 0, 0], ["Mo", "4c", 0.25, 0.25, 0.25], ["Fe", "16e", 0.6247, 0.6247, 0.6247]], "relaxed_in": "r²SCAN", "starting_structure": "a calculated one from the Alexandria database"}, "ground_state": {"method": "r²SCAN", "program": "dft", "energy_above_hull_meV_per_atom": 88, "magnetic_order": "ferromagnetic"}, "notes_on_the_results": {"notes": ["The mean ε₁ first rises through zero at 0.30 eV, but with an ε₂ of 83 that is too damped to count as a plasmon. The lowest zero that is sharp, or has little loss, is the plasmon at 9.74 eV.", "Up to 8 eV, the mean ε₂ of the transitions between bands has a local peak of 96 at 0.6 eV. It is already over 1 at 0.3 eV, the lowest energy that is looked at, so no onset is given. A clear window, in which it stays under 1 just above the plasmon, is looked for only where the plasmon lies under 5 eV.", "The absorption of a small sphere of it in water has no strong, clear peak between 0.5 and 5 eV, but rises to 44 μm² per μm³ by 5 eV. The sphere's plasmon needs ε₁ near −3.5 and a small ε₂."]}, "run_times": {"this_property": ["r²SCAN single point with independent-particle optics (6 atoms, 10×10×10 k-mesh, 109 bands, k·p interpolation between the k-points, spin-polarised): 92 s on 4 vCPUs (AMD EPYC)."]}}